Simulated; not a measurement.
{"material": "amorphous SiO₂/largely crystalline HfO₂ with an oxide layer of 75% Ga and 25% Ti", "family": "dipole layers between amorphous silica and largely crystalline hafnia", "design": {"dopant": "Ga", "codopant": "Ti", "share": 25}, "added_cations_1e14_per_cm2": {"Ga": 5.44, "Ti": 1.81}, "method": "Learned potentials made this structure. NEP89 quenched the two films, and PET-MAD relaxed them, and then, with every mass set to 25 u, melted the middle of the stack at 5000 K, held it at 3200 K for 4.5 ps, cooled it to 1400 K in 9 ps and then to 100 K, and relaxed it. r²SCAN at 500 eV (PAW, Γ point, dipole correction) then relaxed it for up to 12 steps, towards 0.12 eV/Å. Atoms tagged 0 stayed where the potentials put them, and those tagged 2 moved as one body. The undoped stacks' and crystalline oxides' values were calculated beforehand in the DFT code, with the same PAW files. A threshold shift is the vacuum step of a blank, which is the same stack with a layer of HfO₂, less this stack's.", "check_against_measurements": "This method missed its check: for six elements, differences between mean shifts were 0.32 V off, where 0.25 was allowed and predicting no change gives 0.44. That supports a large change's direction, and not its size. The other quantities are unchecked. No measured shift was compared for Ga. Measured with Ti alone, in other stacks: about +0.25 V for 1 nm of its oxide (Maeng et al., Applied Physics Letters 96, 082905, 2010).", "limits": "There is no silicon channel, gate metal or fixed charge, and the layer was put at the interface by hand. The potentials have no explicit long-range electrostatics. PET-MAD's energies favour large dipoles more than r²SCAN's do, so it probably exaggerates differences between layers. The slab's free faces can set its gap. The melt's height is fixed by an assumed volume for each oxide, which the added thickness mostly repeats.", "note": "This is one small glass. Its step scatters from glass to glass by 0.6 to 1.2 V, depending on the layer, so only the mean of many is a prediction. A state's shares are as the DFT code divides it among the atoms, and another division would give other shares.", "zero_of_the_shifts": "The blank only adds HfO₂ to HfO₂, which should shift nothing, yet its vacuum step lies 0.26 ± 0.05 V from that of the stack with no layer, for an unknown cause. So the zero of these shifts is unsure by about that much, and those from the blank were mostly more negative than the measured ones.", "threshold_shift_of_all_cells_V": {"mean": 0.077, "standard_error": 0.066, "cells": 128, "mean_from_the_stack_with_no_layer": 0.342}, "r2SCAN": {"vacuum_step_hafnia_less_silica_eV": -0.243, "slab_gap_eV": 2.964, "highest_filled_state_shares": {"O": 0.95, "Si": 0.0, "Hf": 0.05, "Ga": 0.0, "Ti": 0.0}, "lowest_empty_state_shares": {"O": 0.23, "Si": 0.01, "Hf": 0.01, "Ga": 0.02, "Ti": 0.73}, "threshold_shift_V": -1.18, "largest_force_left_eV_per_angstrom": 0.117, "dopants": {"Ga": {"effective_coordination_number": 3.87, "oxygen_bond_angstrom": 1.839, "share_of_its_oxygens_on_Si": 0.52, "share_of_its_oxygens_on_Hf": 0.52}, "Ti": {"effective_coordination_number": 3.92, "oxygen_bond_angstrom": 1.827, "share_of_its_oxygens_on_Si": 0.12, "share_of_its_oxygens_on_Hf": 0.62}}, "Si_O_Si_bridges": 39, "oxygens_on_one_Si": 17, "O_O_bonds": 0}, "structure_from_the_learned_potentials": {"cell_angstrom": [10.5, 10.5, 29.0], "elements": "O O Si O O O O O O Si Si O Si Si Si O O O Si O O O Si O O O Si Si O O Si O O O Si O Si O O Si O O O O O Si O Si O Si Si O O Si Si Si O O O O O Si O O O O Si Si O O O O Hf Hf O Hf O O Hf O Hf O O Hf Hf O Hf O Hf O O O O O O Hf O O O O O Hf O Hf O O Hf Hf O O Hf O O O O O O O O O Hf O O O O Hf O O Hf Hf Hf O O Hf O Hf Hf O O O O O Hf O O O Ga O O Ga O O Ga Ga O Ti O O Ti O O Ga O O Ga", "tags": "100001000111110101000100000111101001000111011101100111001001000100101010111212121111222121222211111122111121212122212122121122121111222222221122111111111111111111111", "positions_angstrom": [[5.698, 4.526, 10.345], [2.27, 1.735, 8.52], [4.449, 5.534, 6.322], [8.019, 7.15, 5.33], [8.524, 3.012, 6.554], [0.781, 5.996, 10.981], [5.318, 6.712, 5.581], [0.569, 9.319, 8.77], [6.514, 10.289, 7.82], [3.055, 0.869, 9.651], [0.656, 6.4, 12.544], [5.88, 8.716, 9.951], [1.962, 3.213, 11.064], [2.519, 9.871, 13.54], [6.81, 8.898, 8.637], [8.53, 1.939, 13.327], [5.598, 1.404, 5.957], [8.354, 9.009, 9.282], [6.651, 0.181, 6.222], [6.735, 7.722, 7.528], [9.37, 0.597, 7.973], [5.102, 2.395, 12.569], [8.494, 4.187, 7.667], [1.124, 5.967, 8.445], [9.398, 8.479, 7.021], [2.342, 7.92, 7.299], [1.857, 1.486, 6.932], [9.593, 3.055, 10.205], [4.566, 1.17, 10.131], [0.119, 5.19, 13.456], [8.178, 1.88, 11.801], [7.057, 4.287, 8.367], [7.001, 5.368, 12.637], [2.818, 5.676, 6.228], [5.484, 4.293, 8.712], [2.396, 3.778, 12.493], [4.62, 2.615, 6.455], [8.17, 0.663, 5.785], [8.886, 5.684, 7.251], [5.824, 8.75, 11.612], [3.379, 8.888, 14.546], [7.988, 6.136, 10.422], [1.88, 10.378, 6.7], [4.844, 7.602, 12.206], [2.544, 4.254, 9.929], [1.916, 5.777, 9.845], [4.791, 5.529, 7.918], [2.145, 1.507, 14.82], [5.144, 10.139, 12.157], [1.972, 9.331, 7.934], [1.638, 6.504, 6.979], [9.314, 1.522, 10.675], [0.365, 3.466, 11.012], [7.111, 4.951, 11.091], [9.27, 1.555, 6.65], [6.573, 7.714, 5.908], [3.013, 6.922, 10.055], [0.367, 1.914, 6.373], [4.869, 4.063, 5.722], [6.882, 1.207, 11.22], [4.868, 2.918, 8.056], [9.285, 6.987, 6.368], [3.149, 9.836, 8.926], [8.169, 3.557, 11.084], [9.59, 3.572, 8.695], [6.321, 9.27, 5.435], [5.302, 1.15, 11.583], [9.541, 9.507, 8.277], [2.246, 1.614, 10.896], [3.066, 2.214, 6.135], [1.431, 5.94, 18.204], [0.346, 6.641, 5.977], [4.992, 4.35, 19.493], [8.192, 4.256, 19.676], [2.358, 5.602, 15.458], [3.069, 0.653, 22.133], [6.628, 3.174, 19.526], [8.319, 9.745, 21.654], [6.719, 6.808, 17.899], [6.568, 7.34, 23.668], [3.052, 1.439, 18.211], [0.34, 8.236, 16.787], [10.25, 4.9, 16.318], [10.185, 1.379, 18.289], [10.069, 5.9, 22.144], [3.065, 4.526, 23.618], [8.322, 3.236, 23.241], [5.724, 6.799, 15.482], [4.82, 8.488, 23.238], [8.871, 7.791, 18.942], [1.32, 7.017, 21.852], [4.818, 1.771, 21.848], [4.819, 7.019, 21.85], [3.067, 9.777, 23.601], [6.516, 0.177, 20.025], [8.147, 9.614, 19.552], [1.348, 10.206, 14.698], [8.244, 7.477, 16.488], [3.903, 10.052, 17.744], [2.963, 0.952, 13.493], [10.067, 7.339, 23.667], [3.069, 5.9, 22.144], [3.329, 0.613, 20.009], [1.186, 4.388, 19.532], [4.192, 2.996, 18.355], [10.053, 5.608, 19.885], [6.568, 5.903, 22.141], [4.672, 9.538, 19.537], [10.073, 2.086, 23.661], [10.026, 7.569, 12.523], [8.319, 8.49, 23.239], [6.678, 5.814, 19.895], [8.324, 4.495, 21.661], [1.323, 1.77, 21.842], [1.314, 9.742, 21.654], [9.77, 3.131, 19.281], [6.571, 9.782, 23.61], [3.071, 5.189, 19.95], [4.824, 9.743, 21.655], [10.074, 4.529, 23.619], [2.284, 9.448, 16.54], [3.069, 2.083, 23.668], [0.599, 2.167, 14.768], [4.619, 5.021, 13.999], [4.815, 4.493, 21.662], [4.818, 3.236, 23.243], [2.178, 6.831, 13.052], [6.57, 4.529, 23.612], [1.085, 4.313, 14.896], [10.017, 6.578, 17.83], [3.693, 6.871, 14.88], [9.719, 0.45, 19.97], [8.318, 7.019, 21.85], [10.071, 0.651, 22.134], [6.569, 2.089, 23.664], [1.319, 8.486, 23.239], [6.569, 0.654, 22.136], [3.072, 7.337, 23.67], [10.068, 9.78, 23.609], [8.32, 1.77, 21.848], [3.54, 7.964, 19.59], [1.184, 0.142, 17.817], [1.322, 3.235, 23.24], [1.319, 4.491, 21.659], [7.229, 4.264, 15.33], [7.321, 8.59, 12.175], [9.388, 1.364, 14.847], [4.92, 5.827, 18.023], [9.094, 2.229, 16.533], [3.195, 6.669, 18.384], [2.866, 0.977, 16.163], [8.222, 5.219, 17.834], [8.527, 7.438, 11.583], [3.106, 7.726, 11.651], [3.203, 7.627, 16.738], [6.339, 5.458, 14.381], [2.322, 9.332, 12.054], [9.075, 10.096, 14.987], [9.182, 9.05, 16.406], [1.452, 2.691, 18.412], [6.353, 8.539, 18.675], [8.642, 4.01, 16.409], [2.823, 3.051, 14.903], [8.772, 10.316, 17.7], [3.903, 3.402, 13.434]]}, "structure_after_r2SCAN": {"cell_angstrom": [10.5, 10.5, 29.0], "elements": "O O Si O O O O O O Si Si O Si Si Si O O O Si O O O Si O O O Si Si O O Si O O O Si O Si O O Si O O O O O Si O Si O Si Si O O Si Si Si O O O O O Si O O O O Si Si O O O O Hf Hf O Hf O O Hf O Hf O O Hf Hf O Hf O Hf O O O O O O Hf O O O O O Hf O Hf O O Hf Hf O O Hf O O O O O O O O O Hf O O O O Hf O O Hf Hf Hf O O Hf O Hf Hf O O O O O Hf O O O Ga O O Ga O O Ga Ga O Ti O O Ti O O Ga O O Ga", "tags": "100001000111110101000100000111101001000111011101100111001001000100101010111212121111222121222211111122111121212122212122121122121111222222221122111111111111111111111", "positions_angstrom": [[5.645, 4.472, 10.346], [2.27, 1.735, 8.52], [4.449, 5.534, 6.322], [8.019, 7.15, 5.33], [8.524, 3.012, 6.554], [0.674, 5.9, 10.936], [5.318, 6.712, 5.581], [0.569, 9.319, 8.77], [6.514, 10.289, 7.82], [2.96, 0.826, 9.668], [0.567, 6.176, 12.531], [5.859, 8.66, 9.912], [1.768, 3.023, 11.105], [2.296, 9.427, 13.528], [6.81, 8.898, 8.637], [8.419, 1.624, 13.241], [5.598, 1.404, 5.957], [8.346, 9.018, 9.266], [6.651, 0.181, 6.222], [6.735, 7.722, 7.528], [9.37, 0.597, 7.973], [4.948, 2.133, 12.722], [8.494, 4.187, 7.667], [1.124, 5.967, 8.445], [9.398, 8.479, 7.021], [2.342, 7.92, 7.299], [1.857, 1.486, 6.932], [9.457, 2.99, 10.187], [4.419, 1.191, 10.216], [-0.083, 4.946, 13.334], [8.054, 1.711, 11.721], [7.057, 4.287, 8.367], [6.848, 5.178, 12.735], [2.818, 5.676, 6.228], [5.484, 4.293, 8.712], [2.184, 3.486, 12.575], [4.62, 2.615, 6.455], [8.17, 0.663, 5.785], [8.886, 5.684, 7.251], [5.794, 8.618, 11.566], [3.147, 8.436, 14.546], [7.937, 6.037, 10.572], [1.88, 10.378, 6.7], [4.91, 7.386, 12.114], [2.359, 4.063, 9.981], [1.845, 5.622, 9.852], [4.791, 5.529, 7.918], [1.868, 1.082, 14.786], [5.034, 9.956, 12.111], [1.972, 9.331, 7.934], [1.638, 6.504, 6.979], [9.153, 1.43, 10.542], [0.186, 3.331, 11.087], [7.018, 4.859, 11.176], [9.27, 1.555, 6.65], [6.573, 7.714, 5.908], [3.052, 6.632, 10.086], [0.367, 1.914, 6.373], [4.869, 4.063, 5.722], [6.722, 1.099, 11.171], [4.868, 2.918, 8.056], [9.285, 6.987, 6.368], [3.149, 9.836, 8.926], [8.042, 3.44, 11.096], [9.59, 3.572, 8.695], [6.321, 9.27, 5.435], [5.174, 0.992, 11.634], [9.541, 9.507, 8.277], [2.014, 1.422, 10.882], [3.066, 2.214, 6.135], [0.91, 5.287, 18.1], [0.346, 6.641, 5.977], [4.463, 3.725, 19.413], [7.645, 3.619, 19.574], [1.999, 5.095, 15.357], [2.521, -0.085, 22.052], [6.085, 2.536, 19.412], [7.771, 9.007, 21.573], [6.224, 6.194, 17.768], [6.02, 6.602, 23.586], [2.522, 0.826, 18.202], [-0.165, 7.653, 16.727], [9.801, 4.332, 16.108], [9.642, 0.725, 18.227], [9.521, 5.163, 22.063], [2.517, 3.789, 23.536], [7.774, 2.498, 23.159], [5.365, 6.304, 15.685], [4.272, 7.75, 23.157], [8.242, 7.081, 18.776], [0.772, 6.279, 21.77], [4.27, 1.033, 21.766], [4.272, 6.281, 21.768], [2.519, 9.039, 23.52], [5.989, -0.515, 19.942], [7.602, 8.928, 19.454], [1.023, 9.666, 14.565], [7.839, 6.811, 16.283], [3.374, 9.449, 17.68], [2.735, 0.512, 13.515], [9.52, 6.601, 23.586], [2.521, 5.162, 22.063], [2.791, -0.073, 19.951], [0.647, 3.746, 19.468], [3.632, 2.392, 18.285], [9.516, 4.944, 19.793], [6.02, 5.165, 22.06], [4.137, 8.872, 19.456], [9.525, 1.348, 23.579], [10.01, 7.412, 12.625], [7.771, 7.753, 23.158], [6.147, 5.146, 19.802], [7.776, 3.757, 21.58], [0.775, 1.033, 21.761], [0.767, 9.004, 21.572], [9.189, 2.464, 19.164], [6.023, 9.045, 23.529], [2.523, 4.551, 19.888], [4.276, 9.006, 21.574], [9.526, 3.791, 23.537], [1.789, 8.914, 16.464], [2.521, 1.345, 23.586], [0.32, 1.687, 14.626], [4.374, 4.712, 13.976], [4.267, 3.755, 21.58], [4.27, 2.498, 23.161], [2.122, 6.462, 13.036], [6.022, 3.792, 23.531], [0.736, 3.857, 14.725], [9.514, 5.948, 17.686], [3.353, 6.414, 14.957], [9.184, -0.263, 19.877], [7.77, 6.282, 21.769], [9.523, -0.086, 22.053], [6.021, 1.351, 23.582], [0.771, 7.748, 23.157], [6.021, -0.084, 22.054], [2.524, 6.599, 23.589], [9.52, 9.043, 23.528], [7.772, 1.032, 21.766], [3.004, 7.312, 19.525], [0.665, -0.459, 17.71], [0.774, 2.497, 23.159], [0.771, 3.753, 21.578], [6.815, 3.714, 15.218], [7.299, 8.555, 12.142], [9.15, 0.796, 14.723], [4.383, 5.208, 17.948], [8.725, 1.61, 16.393], [2.663, 6.022, 18.324], [2.41, 0.466, 16.154], [7.744, 4.558, 17.694], [8.497, 7.341, 11.717], [3.145, 7.402, 11.694], [2.663, 7.084, 16.719], [6.086, 5.096, 14.442], [2.231, 8.941, 12.01], [8.754, 9.549, 14.872], [8.698, 8.447, 16.279], [0.905, 2.023, 18.43], [5.793, 7.905, 18.529], [8.235, 3.375, 16.296], [2.534, 2.609, 14.933], [8.24, 9.659, 17.597], [3.666, 3.052, 13.554]]}, "run_times": ["melt and quench of 2 cells with the learned potential PET-MAD, 64 runs (165 atoms): 2,139 to 5,651 s each on 4 vCPUs (AMD EPYC, Intel Xeon).", "r²SCAN relaxation, 128 runs (165 atoms): 107 to 778 s each on 16 vCPUs (AMD EPYC, Intel Xeon).", "HSE06 single point, 4 runs (165 atoms): 545 to 797 s each on 16 vCPUs (AMD EPYC)."]}